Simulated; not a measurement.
{"formula": "LaAu4Si2", "space_group": "Cmmm", "property": "core-level binding energy in X-ray photoemission", "of": {"line": "Si 2p3/2"}, "method": {"name": "HSE06 without the valence electrons' spin–orbit coupling, with a core electron lifted to the Fermi level on one atom in a supercell of 42 atoms, and the valence electrons relaxed (ΔSCF)", "program": "dft", "known_error": "In our tests without moments, this calculation in HSE06 missed 25 measured lines of B to Ti by 0.45 eV on average, mostly on the low side."}, "notes": ["The energies are the calculation's own, with no measured line to set their scale. In the supercell, the DFT code's search for a lower state of the electrons was off. Satellites, vibrations and surfaces are left out."], "values": {"binding_energy_from_the_fermi_level_eV": 99.6, "counted_from": "the Fermi level"}, "structure": {"cell": {"a": 4.422, "b": 13.626, "c": 4.437}, "sites": [["La", "2a", 0, 0, 0], ["Au", "4i", 0, 0.3246, 0], ["Au", "4j", 0, 0.1753, 0.5], ["Si", "4j", 0, 0.4111, 0.5]], "relaxed_in": "r²SCAN", "starting_structure": "a calculated one from the Alexandria database"}, "ground_state": {"method": "r²SCAN", "program": "dft", "energy_above_hull_meV_per_atom": 0, "magnetic_order": "none"}, "notes_on_the_results": {"notes": ["The same calculation in plain r²SCAN gives 101.27 eV. Part of that difference is the core's own, and alike in all of the element's crystals."]}, "run_times": {"this_property": ["HSE06 single point (7 atoms, 192 k-points): 28 s on 16 vCPUs (AMD EPYC).", "HSE06 ΔSCF core-level binding energy from a ground state and a spin-polarised core-hole run (42 atoms, 32 k-points): 35 min on 32 vCPUs (Intel Xeon).", "r²SCAN single point (7 atoms, 192 k-points): 8 s on 4 vCPUs (AMD EPYC).", "r²SCAN ΔSCF core-level binding energy from a ground state and a spin-polarised core-hole run (42 atoms, 32 k-points): 2.7 min on 16 vCPUs (AMD EPYC).", "Together these used 20 vCPU-hours."]}}